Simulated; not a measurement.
{"property": "core-level binding energies and their shifts (XPS)", "surface": "dried amorphous SiO₂, with strained, exposed Si and 1.4 free OH per nm²", "species": "H2O2 (hydrogen peroxide), adsorbed whole. 1 of its O is bonded to 1 Si of the surface. It donates 2 hydrogen bonds.", "structure_from": "r²SCAN+rVV10 in our DFT code relaxed it, after a search with a learned potential. It's the lowest structure found in which the adsorbate stays whole, and its reactions, which may lead lower, weren't searched for.", "series": ["Core levels after adsorption of oxidants on dried amorphous SiO₂, with strained, exposed Si and 1.4 free OH per nm², changing the oxidant", "Core levels after adsorption of H2O2 on amorphous SiO₂, changing how the surface is ended"], "slab": "The slab was cut from a glass that the learned potential PET-MAD-S 1.6 quenched from the melt, and that r²SCAN+rVV10 relaxed to zero stress. Its lower part is held, and the cut bonds there are capped with H or OH. That potential chose which silanols to condense, and annealed the top, and r²SCAN+rVV10 then chose among several forms. Here its cell has 60 O, 29 Si and 10 H in all, on 1.45 nm², which makes 0.69 of the added species per nm². This is one patch of 1.5 nm² of one glass, whose sites differ from each other and from other patches'. It has strained small rings, and hollows about 5 Å deep. Its two silanols are a vicinal pair, with no hydrogen bond. One top Si is strongly flattened, and may be unusually reactive. The clean face is metastable, as a rearranged form of a slab of 95 atoms lies about 2.4 eV lower in r²SCAN+rVV10.", "definition": "A binding energy is the energy that takes one electron out of that atom's core shell, with the other electrons relaxed and the nuclei held, as in the main line of an X-ray photoelectron spectrum (XPS). It counts from the clean face's vacuum level, with the substrate's own lines held where they are on the clean face, as spectra are aligned in practice. A measured spectrum counts from the sample's Fermi level, and so lies several eV lower, so it's the distances between the lines here, the substrate's included, that compare with one. A shift is this line less the other, so that a positive one is a higher binding energy. Its initial-state part is the change in the depth of the shell's Kohn–Sham level without a hole, and its final-state part is the rest, which is negative where the hole is better screened. Satellites, multiplets and vibrations are left out.", "method": "Plane-wave PAW DFT in VASP 6.6.1, in r²SCAN, HSE06 and PBEsol, all on that one structure, with a cutoff of 450 eV, real-space projectors, Gaussian smearing of 0.05 eV, the Γ point, and the Coulomb kernel cut off across the vacuum. The PAW files are O, Si_GW and H. Each energy is the difference of two self-consistent total energies, with and without the hole (ΔSCF). The hole is spherical and has no spin, and the rest of the core is frozen. The runs have no spin. The electron leaves the slab. Our own classical correction turns the thin slab, with a hole in every cell, into a thick solid with one hole. It treats the hole as a charge in a layered dielectric (after Komsa and Pasquarello, Phys. Rev. Lett. 110, 095505, 2013), whose permittivity is the slab's own answer to a field in r²SCAN. With a hole the bands' fillings are held, with few or no empty bands, so VASP's warnings of too few bands and of their order are expected. The energy is minimised until a step gains under 3 meV, or for at most 16 steps (twice, if those still gain over 30), in PBEsol from the ground state's orbitals, and then in each other functional from the last one's. That aims at the state which grows out of the ground state, though where the hole pulls an empty level down, electrons can drift into it. Charges are Bader's, from critic2, and count the hole's own. They're only a rough guide to a shift, since a hole makes its atom's basin swell, and the border between two atoms of one element moves easily. So a species' gain of Bader electrons overstates what the hole draws from the slab, most of all where its atom is bonded to the surface. A bond here is a distance within about 0.4 Å of the sum of two covalent radii.", "scale": "The calculation gives only differences, so each functional is made to match one measured line of each element, which no shift depends on: O 1s at 539.9 eV in H2O gas (as given by Ozaki et al., 2016); Si 2p3/2 at 107.1 eV in SiH4 gas (our estimate from the 107.3 eV that Ozaki et al., 2016 give for Si 2p, which we take for the doublet's centre).", "known_errors": "Our lab check was on OH, water and small molecules on oxides, half of them on TiO₂. r²SCAN missed 14 measured shifts between two lines of one element in one sample by 0.30 eV on average, or 11% of their mean size (HSE06 by 0.31 eV and PBEsol by 0.29 eV), and by 1.1 at most, and had the right sign in 14 of the 14 of 0.2 eV or more. It missed 4 distances between lines of unlike elements by 0.34 eV on average, or 0.16% (HSE06 by 0.26 eV and PBEsol by 0.53 eV), and by 0.5 at most. That met our own marks. It had no case like this one, with such a species on this sort of substrate, so these values' errors may be larger. On the molecules by which we chose the PAW files, r²SCAN's shifts differed on average from those of all-electron PySCF, whose whole core relaxes, by 0.03 eV for O (2%; 8 molecules; 0.05 eV in the final-state part alone) and 0.18 eV for Si (7%; 6 molecules; 0.11 eV in the final-state part alone). In tests on a few insulators and semiconductors, a line moved by 0.03 eV on average and 0.16 at most with the holes twice as far apart, at the same coverage (21 holes, in PBEsol); by 0.03 eV on average and 0.10 at most with a thicker slab (9 holes, in PBEsol); by 0.01 eV on average and 0.08 at most with a finer k-mesh (15 holes, in PBEsol); by 0.03 eV on average and 0.13 at most with a cutoff of 600 eV and exact projectors (9 holes, in r²SCAN). Between our thin slabs of one compound, the distance of the substrate's own lines from each other varies by up to about 0.4 eV (0.7 in SrTiO₃). No shift of a surface species from a free molecule was checked against measurements, and such a one also has the error of the face's vacuum level. The lines are for this coverage, and include the field of the species in the other cells. In three PBEsol tests outside metals, a quarter of the coverage moved a line by 0.14 to 0.37 eV, or 14 to 27% of the species' change to the vacuum level. A line also depends on its structure: bonds 0.02 Å shorter moved one molecule's Hf 4f by 0.22 eV.", "substrate": {"about": "Its own lines are of a hole on one atom near the clean slab's middle, which is only 5 Å under its outermost atoms, moved by their initial-state shifts to the mean of that element's atoms there.", "binding_energy_eV": {"Si 2p3/2": {"r²SCAN": 108.81, "HSE06": 108.85, "PBEsol": 108.57}, "O 1s": {"r²SCAN": 538.17, "HSE06": 538.16, "PBEsol": 538.18}}, "standard_deviation_of_those_atoms'_levels_in_r²SCAN_eV": {"Si": 0.18, "O": 0.16}, "electronic_permittivity_in_the_slab's_middle_in_r²SCAN": 2.3, "change_of_the_vacuum_level_from_the_clean_face's_in_r²SCAN_eV": -0.1}, "lines": [{"line": "O 1s", "atom": "O1", "which_is": "O in H2O2, bonded to H and O, and to Si of the surface", "atoms_like_it_with_itself": 1, "bond_lengths_ang": {"H": [1.01], "O": [1.46], "surface Si": [1.82]}, "hydrogen_bonds": ["donated to O, 1.62 Å from the H"], "height_over_the_clean_face's_outermost_heavy_atom_ang": 0.2, "doubt": "Its energy was slow to settle, probably as electrons drifted into a level that the hole pulls down. So every functional's value may include some or all of that transfer, and a measured line may be split, or lie higher. ", "binding_energy_eV": {"r²SCAN": 541.65, "HSE06": 541.73, "PBEsol": 541.62}, "shifts": [{"from": "the substrate's own line", "eV": {"r²SCAN": 3.48, "HSE06": 3.57, "PBEsol": 3.45}, "initial-state_part_in_r²SCAN_eV": 3.4, "final-state_part_in_r²SCAN_eV": 0.08}, {"from": "free H2O2's O bonded to H and O", "eV": {"r²SCAN": 0.77, "HSE06": 0.84, "PBEsol": 0.65}, "initial-state_part_in_r²SCAN_eV": 2.54, "final-state_part_in_r²SCAN_eV": -1.77}], "in_r²SCAN": {"bader_charge_without_and_with_the_hole_e": [-0.89, -0.55], "species'_gain_of_bader_electrons_with_the_hole": 0.26, "correction_for_the_hole's_images_already_included_eV": 2.31}}, {"line": "O 1s", "atom": "O2", "which_is": "O in H2O2, bonded to H and O", "atoms_like_it_with_itself": 1, "bond_lengths_ang": {"H": [0.99], "O": [1.46]}, "hydrogen_bonds": ["donated to O, 1.69 Å from the H"], "height_over_the_clean_face's_outermost_heavy_atom_ang": 0.5, "doubt": "Its energy was slow to settle, probably as electrons drifted into a level that the hole pulls down. So every functional's value may include some or all of that transfer, and a measured line may be split, or lie higher. ", "binding_energy_eV": {"r²SCAN": 540.12, "HSE06": 540.41, "PBEsol": 539.99}, "shifts": [{"from": "the substrate's own line", "eV": {"r²SCAN": 1.95, "HSE06": 2.25, "PBEsol": 1.82}, "initial-state_part_in_r²SCAN_eV": 1.94, "final-state_part_in_r²SCAN_eV": 0.01}, {"from": "free H2O2's O bonded to H and O", "eV": {"r²SCAN": -0.76, "HSE06": -0.49, "PBEsol": -0.98}, "initial-state_part_in_r²SCAN_eV": 1.08, "final-state_part_in_r²SCAN_eV": -1.84}], "in_r²SCAN": {"bader_charge_without_and_with_the_hole_e": [-0.59, -0.34], "species'_gain_of_bader_electrons_with_the_hole": 0.37, "correction_for_the_hole's_images_already_included_eV": 2.3}}, {"line": "Si 2p3/2", "atom": "Si3", "which_is": "surface Si bonded to 4 O, and to O of the species", "atoms_like_it_with_itself": 1, "bond_lengths_ang": {"O": [1.66, 1.67, 1.74, 1.8], "species O": [1.82]}, "height_over_the_clean_face's_outermost_heavy_atom_ang": -1.0, "binding_energy_eV": {"r²SCAN": 109.49, "HSE06": 109.56, "PBEsol": 109.23}, "shifts": [{"from": "the substrate's own line", "eV": {"r²SCAN": 0.67, "HSE06": 0.71, "PBEsol": 0.66}, "initial-state_part_in_r²SCAN_eV": 0.74, "final-state_part_in_r²SCAN_eV": -0.07}], "in_r²SCAN": {"bader_charge_without_and_with_the_hole_e": [3.22, 3.36], "correction_for_the_hole's_images_already_included_eV": 2.2}}], "agreement_of_the_functionals": {"shifts_whose_sign_they_agree_on": 5, "shifts_whose_sign_they_disagree_on": 0, "their_mean_span": "0.26 eV, or 17% of the shifts' mean size"}, "clean_face's_top_atoms'_binding_energies_in_r²SCAN_eV": ["O bonded to H and Si, 0.3 Å deep: 538.64", "Si bonded to 4 O, 1.1 Å deep: 109.34", "O bonded to 2 Si, 1.6 Å deep: 537.91"], "structure": {"about": "In Å, with z along the outward normal. The atoms with lines are numbered, and the rest of the species and the slab's nearest atoms follow.", "cell_ang": [[12.048, 0.0, 0.0], [-0.184, 12.041, 0.0], [0.0, 0.0, 21.0]], "atoms": ["O1 0.00 0.00 0.00", "O2 -1.40 -0.33 0.25", "Si3 0.96 -0.89 -1.27", "H -1.41 -1.17 -0.26", "H 0.02 1.01 -0.13", "O 0.54 2.48 -0.57", "O 0.46 -0.52 -2.81", "O 2.14 -1.95 -0.78", "O -0.35 -2.12 -1.18", "O 1.99 0.51 -1.17", "H 0.01 3.25 -0.78", "Si 1.85 2.08 -1.51", "Si 2.68 -3.10 -1.85", "Si 1.00 -0.95 -4.26", "Si -0.34 -3.59 -1.85", "O 3.51 -2.00 -2.76", "O 1.27 -4.01 -1.81", "O 1.37 -2.53 -4.20", "O -1.58 -4.51 -1.24", "O 1.49 2.43 -3.06"]}, "run_times": ["the ground state of a slab in VASP, in PBEsol and then r²SCAN and then HSE06, with its answer to a field (99 atoms): 959 s on 16 vCPUs (AMD EPYC).", "a core hole of a slab in VASP, in PBEsol and then r²SCAN and then HSE06, 3 runs (99 atoms): 465 to 909 s each on 16 vCPUs (AMD EPYC, Intel Xeon)."]}